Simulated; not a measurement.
{"formula": "YBO3", "space_group": "Cmcm", "property": "spin–orbit splittings at the band edges", "method": {"name": "r²SCAN with spin–orbit coupling", "program": "dft", "known_error": "In our tests on 11 semiconductors with no atom heavier than tellurium, r²SCAN's split-off energies were typically 5% under the measured ones (in Carrier and Wei, arXiv:cond-mat/0403409), while its gaps are usually too narrow, and its spin splittings have had only one test against measurement (Sakano et al., arXiv:1205.3005)."}, "notes": ["The bands, and so the gap, were made self-consistent with spin–orbit coupling, with no atom moved.", "The crystal has an inversion, which with time reversal keeps every level twofold, so no band's spins are split.", "Coordinates of k are in the reciprocal axes of the conventional cell.", "The remaining notes are on the crystal's structure and ground state.", "A crystal with this formula and space group has been made, but this one began from another, predicted structure, and needn't have the same arrangement of atoms.", "The gap in r²SCAN is typically 20 to 30% too narrow, by our tests."], "caution": "The crystal's structure or ground state is in some doubt; see the notes after the results.", "values": {"r²SCAN_gap_without_the_coupling_eV": 4.84, "r²SCAN_gap_with_the_coupling_eV": 4.84, "valence_top_at": "near k = (0.17, 1, 0)", "conduction_bottom_at": "Γ", "valence_spin_splitting_meV": 0, "valence_spin_splitting_coefficient_α_eV_Å": 0, "conduction_spin_splitting_meV": 0, "conduction_spin_splitting_coefficient_α_eV_Å": 0}, "structure": {"cell": {"a": 3.564, "b": 8.359, "c": 8.218}, "sites": [["Y", "4a", 0, 0, 0], ["B", "4c", 0, 0.2808, 0.25], ["O", "4c", 0, 0.1178, 0.25], ["O", "8f", 0, 0.3621, 0.1034]], "relaxed_in": "r²SCAN", "starting_structure": "a calculated one from the Materials Project"}, "ground_state": {"method": "r²SCAN", "program": "dft", "energy_above_hull_meV_per_atom": 64, "magnetic_order": "none"}, "notes_on_the_results": {"notes": ["Without the coupling, neither edge is a threefold level that lies clear of the other bands, so no split-off energy is given.", "The remaining notes are on the crystal's structure and ground state.", "The crystal lies 64 meV per atom above another structure of this formula, one from the Materials Project in space group Cmcm too but with its atoms arranged differently."]}, "run_times": {"this_property": ["r²SCAN+SOC single point with band energies (10 atoms, 80 k-points, with a search for the band edges over many further k-points): 7 s on 16 vCPUs (AMD EPYC)."]}}